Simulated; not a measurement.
{"formula": "Cu2HgI4", "space_group": "I-42m", "property": "electric field gradients and quadrupole couplings", "method": {"name": "r²SCAN+rVV10", "program": "dft", "known_error": "These runs use's own PAW data, which differ from the ground state's."}, "notes": ["The gradients are for atoms at rest. Vzz is the tensor's principal value of largest size. A coupling is the size of eQVzz/h, for the isotope's tabulated quadrupole moment Q (Stone, IAEA, INDC(NDS)-0833, 2021).", "Spin–orbit coupling is left out, which can move the gradients at and beside Hg and I. In our tests it moved some heavy elements' by next to nothing, and Bi's in Bi₂Se₃ by over half.", "We haven't compared a gradient at Hg with measurement, so the known error doesn't cover it.", "The remaining notes are on the crystal's structure and ground state.", "r²SCAN binds monovalent Cu in halides too weakly against divalent Cu and the metal, by 0.3 to 0.5 eV for each Cu atom in our tests against measurement. So it makes the real CuCl, CuBr and CuI unstable, and halides with less Cu too stable.", "r²SCAN+rVV10 puts Cu's and Ag's filled d levels too high, so such a compound's gap is typically 1 to 2 eV too narrow, and can close.", "With spin–orbit coupling a gap in r²SCAN+rVV10 is usually too narrow, so it needn't be nearer the real one than the gap without."], "caution": "Some of these results are doubtful; see the notes after them.", "values": {"sites": {"Cu": {"Vzz_1e21_V_per_m2": 0.141, "asymmetry": 0.0, "isotope": "63Cu", "quadrupole_coupling_size_MHz": 0.749, "highest_NQR_line_MHz": 0.375}, "Hg": {"Vzz_1e21_V_per_m2": -0.87, "asymmetry": 0.0, "Vzz_axis": "along c", "isotope": "201Hg", "quadrupole_coupling_size_MHz": 8.17, "highest_NQR_line_MHz": 4.08}, "I": {"Vzz_1e21_V_per_m2": -30.1, "asymmetry": 0.95, "isotope": "127I", "quadrupole_coupling_size_MHz": 500, "highest_NQR_line_MHz": 134}}}, "structure": {"cell": {"a": 6.03, "c": 12.348}, "sites": [["Cu", "4d", 0, 0.5, 0.25], ["Hg", "2a", 0, 0, 0], ["I", "8i", 0.2273, 0.2273, 0.3692]], "relaxed_in": "r²SCAN+rVV10", "starting_structure": "a measured one from the Crystallography Open Database"}, "ground_state": {"method": "r²SCAN+rVV10", "program": "dft", "energy_above_hull_meV_per_atom": 5, "magnetic_order": "none"}, "notes_on_the_results": {"notes": ["Where the asymmetry is near 1, Vzz's sign and axis say little."]}, "run_times": {"this_property": ["r²SCAN+rVV10 single point with electric field gradients (7 atoms, 200 k-points): 14 s on 4 vCPUs (Intel Xeon)."]}}